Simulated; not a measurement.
{"formula": "Cs3AlO3", "space_group": "P2_1/c", "property": "relaxed structure and formation energy", "method": {"name": "r²SCAN", "program": "our DFT code", "known_error": "On oxides and halides in our tests, it missed measured formation enthalpies by 0.07 eV per atom and volumes by 1% on average. Its competing phases and elements may have used any of our builds. Put on one zero, their energies agreed within 0.13 meV per atom in nine of ten, but about one magnetic run in fifty ended in another state."}, "notes": ["A learned potential took the relaxation's first steps, and DFT finished it. No distortion of lower symmetry was looked for, except any that an order of spins or orbitals brings, so the crystal may be unstable against one.", "The hull is built from a list of measured and predicted phases of these elements, in the same method. Most of those were relaxed by a learned potential and then loosely by DFT, which in a few left the potential's cell as it was.", "A label such as Cs1 counts that element's sites, in the structure's order.", "The formation energy is relative to bcc Cs, fcc Al and O₂ molecules.", "The gap in r²SCAN is typically 20 to 30% too narrow, by our tests."], "structure": {"cell": {"a": 7.922, "b": 12.763, "c": 7.209, "beta": 114.61}, "sites": [["Cs", "4e", 0.019, 0.1509, 0.4369], ["Cs", "4e", 0.2258, 0.0625, 0.0144], ["Cs", "4e", 0.4266, 0.6959, 0.6317], ["Al", "4e", 0.3592, 0.5446, 0.0138], ["O", "4e", 0.1731, 0.5994, 0.8032], ["O", "4e", 0.3346, 0.5614, 0.2421], ["O", "4e", 0.4142, 0.0892, 0.4678]], "relaxed_in": "r²SCAN", "before_relaxation": {"source": "a calculated one from the Materials Project", "space_group": "P2_1/c", "cell": {"a": 7.918, "b": 12.783, "c": 7.21, "beta": 114.54}, "sites": [["Cs", "4e", 0.0209, 0.1518, 0.4386], ["Cs", "4e", 0.226, 0.0617, 0.0145], ["Cs", "4e", 0.4263, 0.6964, 0.6306], ["Al", "4e", 0.3591, 0.5448, 0.0135], ["O", "4e", 0.173, 0.5991, 0.8024], ["O", "4e", 0.3345, 0.5625, 0.2416], ["O", "4e", 0.4143, 0.0889, 0.4688]]}}, "values": {"formation_energy_eV_per_atom": -2.091, "energy_above_hull_meV_per_atom": 0, "cohesive_energy_eV_per_atom": 4.11, "band_gap_eV": 2.97, "gap_is_direct": true, "least_direct_gap_eV": 2.97, "density_g_per_cm3": 4.75, "volume_Å3_per_atom": 23.67, "magnetic_order": "none", "dimensions_of_bonding": 3, "is_polar": false, "nearest_neighbours_Å": {"Al–O": 1.75, "Cs–O": 2.79}, "neighbours": {"Cs1": "6 O (3 at 2.79 to 3.15 and 3 at 3.64 to 3.72 Å) and 2 Al at 3.44 and 3.54 Å", "Cs2": "5 O at 2.92 to 3.18 Å", "Cs3": "7 O at 2.96 to 3.71 Å, 2 Al at 3.41 and 3.58 Å and 1 Cs at 3.61 Å [1 more O at 4.39 Å]", "Al": "4 O (1 at 1.75, 1 at 1.76 and 2 at 1.83 Å) [AlO₄ tetrahedron, angles 90 to 114°]", "O1": "1 Al at 1.76 Å and 7 Cs (4 at 2.94 to 3.08 and 3 at 3.54 to 3.69 Å)", "O2": "1 Al at 1.75 Å and 7 Cs at 2.79 to 3.72 Å", "O3": "2 Al at 1.83 Å (90° apart) and 4 Cs at 2.96 to 3.22 Å"}, "shortest_distances_of_other_pairs_Å": {"Al–Al": 2.59}, "lowest_mixture_of_other_formulas": [{"formula": "Cs5AlO4", "space_group": "P2_1/c", "share_of_atoms": 0.714, "formation_energy_eV_per_atom": -1.806, "structure_is_from": "OQMD"}, {"formula": "CsAlO2", "space_group": "Fd-3m", "share_of_atoms": 0.286, "formation_energy_eV_per_atom": -2.773, "structure_is_from": "the Materials Project"}], "energy_above_that_mixture_meV_per_atom": -9}, "notes_on_the_results": {"notes": ["Through its 4 O, Al shares an edge with 1 Al. That count leaves out Cs.", "An estimate puts this formula's other structure higher. It rests on a stored DFT result in ABINIT's r²SCAN, shifted by a fit to the scale of our DFT code's r²SCAN. Only the shift depends on a structure that a learned potential relaxed. The nearest is in space group C2/m, and is estimated to lie about 10 meV per atom higher.", "The relaxed crystal is itself among the listed phases, one from the Materials Project, and the Materials Project or the COD lists a sample in its space group.", "No moments survive from a start with parallel spins.", "The band gap is direct, at Γ."]}, "run_times": {"relaxation_and_ground_state": ["The learned potential PET-MAD, first guess at the structure, which DFT may not use (28 atoms): 12 s on 4 vCPUs (AMD EPYC).", "Our DFT code, r²SCAN single point, 2 runs (28 atoms): 11 s (20 k-points, spin-polarised) and 15 s (60 k-points) on 16 vCPUs (AMD EPYC).", "Our DFT code, r²SCAN relaxation (28 atoms, 20 k-points, 7 steps): 18 s on 16 vCPUs (AMD EPYC).", "Our DFT code, r²SCAN single point with band energies, 2 runs (28 atoms, 20 k-points): 9 s (bands at 15 k-points) and 23 s (bands at 68 k-points) on 16 vCPUs (AMD EPYC).", "Together these used 21 vCPU-minutes."]}}